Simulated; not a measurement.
{"formula": "Ca5In2Sb6", "space_group": "Pbam", "property": "band gap under pressure", "method": {"name": "r²SCAN+rVV10, from cells of slightly less and more volume with the shape and atoms relaxed, at 0 K", "program": "dft", "known_error": "In our tests of r²SCAN on nine mostly stiff crystals without moments, the gap's dE/d ln V was on average 1.0 eV from the measured one and its dE/dP 7 meV per GPa, though a soft crystal's error per GPa can be many times that."}, "notes": ["The slopes leave out spin–orbit coupling, which can change them."], "caution": "The crystal's structure or ground state is in some doubt; see the notes after the results.", "values": {"gap_slope_with_pressure_meV_per_GPa": -25.7, "gap_slope_with_log_volume_eV": 1.06, "least_direct_gap_slope_with_log_volume_eV": 1.07, "hydrostatic_bulk_modulus_GPa": 41.0}, "measured": ["Measured: bulk modulus 38.2 GPa (speed of sound)."], "structure": {"cell": {"a": 12.085, "b": 14.233, "c": 4.564}, "sites": [["Ca", "2a", 0, 0, 0], ["Ca", "4g", 0.0904, 0.2478, 0], ["Ca", "4g", 0.1772, 0.5148, 0], ["In", "4h", 0.1634, 0.7135, 0.5], ["Sb", "4g", 0.1625, 0.8295, 0], ["Sb", "4h", 0.037, 0.4044, 0.5], ["Sb", "4h", 0.1504, 0.093, 0.5]], "relaxed_in": "r²SCAN+rVV10", "starting_structure": "a calculated one from the Materials Project"}, "ground_state": {"method": "r²SCAN+rVV10", "program": "dft", "energy_above_hull_meV_per_atom": 0, "band_gap_eV": 0.37, "band_gap_with_spin_orbit_eV": 0.3, "magnetic_order": "none"}, "notes_on_the_results": {"notes": ["With 1% less and more volume (steps of 0.01 in ln V), and the shape and atoms relaxed, the pressure changes by +0.42 and −0.40 GPa, which is a bulk modulus of 41.0 GPa. Each 1% of volume changes a by 0.38%, b by 0.35% and c by 0.27%.", "The r²SCAN+rVV10 gap changes by −11 meV when squeezed and by +10 meV when stretched, so dE/d ln V is 1.06 eV and dE/dP is −25.7 meV per GPa.", "The gap stays direct, so the least direct gap has nearly the same slope.", "The remaining notes are on the crystal's structure and ground state.", "The ground state's band edges weren't searched for again with spin–orbit coupling, so its gap with that may be too wide.", "In r²SCAN+rVV10, a gap as narrow as this crystal's is often half the real one, or less."]}, "run_times": {"this_property": ["r²SCAN+rVV10 relaxation in a fixed cell, 6 runs (26 atoms, 60 k-points): from 25 s (1 step) to 75 s (6 steps) on 16 vCPUs (AMD EPYC), summing to 4.8 min.", "r²SCAN+rVV10 single point with band energies, 3 runs (26 atoms, 32 k-points): from 27 s (bands at 23 k-points) to 29 s (bands at 16 k-points) on 16 vCPUs (AMD EPYC), summing to 84 s.", "Together these used 98 vCPU-minutes."]}}